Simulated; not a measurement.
{"formula": "Y3NiSn3Ge2", "space_group": "P-62m", "property": "optical response and colour of a metal", "method": {"name": "r²SCAN", "program": "dft", "known_error": "In our tests on 21 metals, its reflectance near 633 nm missed the measured one by 4 percentage points in the median, but by 19 to 28 in copper, TiN and AuAl₂, and in an earlier test by 38 in VN."}, "notes": ["The spectrum is that of independent particles, without local fields or spin–orbit coupling. The free electrons' damping isn't calculated, but taken as 0.1 eV. The transitions between bands are smeared by 0.1 eV, and their lifetimes, which would smooth peaks and dips, are left out.", "A reflectance is a flat surface's at normal incidence, and the colour is that of its mirror reflection in daylight. They and ε are means over polarisations. The film is free-standing and has that mean ε, and the sunlight is AM1.5G. The sphere is far smaller than the wavelength, and a value for a range is a mean over photon energy. The dip is the lowest clear local minimum from 390 to 750 nm, and its place is only rough.", "The lowest plasmon is taken as the first energy at which ε₁ rises through zero with an ε₂ under 2, or under 5 if that zero is sharp. The strongest peak of energy loss can lie far higher. Over 8 eV ε₁ often grazes zero, so the plasmon can be many eV wide, and another zero could have counted. Its energy hasn't been tested against measurement."], "values": {"unscreened_plasma_energy_of_free_electrons_eV": 3.77, "least_unscreened_plasma_energy_over_polarisations_eV": 2.77, "polarisation_of_plasmon_and_onset": "across c", "lowest_plasmon_eV": 14.47, "interband_onset_eV": null, "reflectance_percent": {"450 nm": 50, "550 nm": 56, "633 nm": 56, "650 nm": 56}, "permittivity_at_633_nm": {"ε1": -2.0, "ε2": 22}, "dip_in_reflectance": {"wavelength_nm": 450, "reflectance_percent": 50}, "interband_ε2": {"0.5 eV": 96, "0.75 eV": 39, "1 eV": 32, "1.25 eV": 22, "1.5 eV": 25, "2 eV": 21, "3 eV": 18, "5 eV": 7.7}, "plasmonic_quality_−ε1/ε2_at_633_nm": 0.09, "colour_CIELAB": {"L*": 79, "a*": -3, "b*": 3, "C*": 4}, "sunlight_absorbed_by_an_opaque_piece_percent": 41, "daylight_through_a_10_nm_film_percent": 20, "width_of_hyperbolic_range_eV": 0.0, "absorption_of_a_small_sphere_in_water_um2_per_um3": {"400 to 700 nm": 13, "700 to 1350 nm": 5.6}, "mean_interband_ε2_from_800_to_2500_nm": 36}, "structure": {"cell": {"a": 7.473, "c": 4.126}, "sites": [["Y", "3f", 0.3972, 0, 0], ["Ni", "1a", 0, 0, 0], ["Sn", "3g", 0.7607, 0, 0.5], ["Ge", "2d", "1/3", "2/3", 0.5]], "relaxed_in": "r²SCAN", "starting_structure": "a calculated one from the Alexandria database"}, "ground_state": {"method": "r²SCAN", "program": "dft", "energy_above_hull_meV_per_atom": 108, "magnetic_order": "none"}, "notes_on_the_results": {"notes": ["The free electrons' plasma energy is 3.77 eV (4.2 across c and 2.8 along c). The plasmon is given for light polarised across c, where the crystal conducts best. That polarisation's ε₁ first rises through zero at 1.29 eV, but with an ε₂ of 27 that is too damped to count as a plasmon. The lowest zero that is sharp, or has little loss, is the plasmon at 14.47 eV.", "Up to 8 eV, the mean ε₂ of the transitions between bands has a local peak of 28 at 1.7 eV. For light polarised across c, the ε₂ of the transitions between bands is already over 1 at 0.3 eV, the lowest energy that is looked at, so no onset is given. A clear window, in which it stays under 1 just above the plasmon, is looked for only where the plasmon lies under 5 eV.", "At 633 nm, by axis, ε is −5.9 + 27i across c and 5.8 + 13i along c. Depending on the polarisation, it reflects 63% across c and 42% along c, a contrast of 21 points.", "The absorption of a small sphere of it in water has no strong, clear peak between 0.5 and 5 eV, but rises to 65 μm² per μm³ by 5 eV. The sphere's plasmon needs ε₁ near −3.5 and a small ε₂.", "From 1.72 eV to 3.89 eV, ε₁ is negative for one polarisation and positive for another, and that is the widest of several such stretches. But to count as hyperbolic it has to be larger in size than ε₂ in both, and no such range is 0.05 eV wide. Within that stretch it comes nearest at 2.60 eV, where ε is −5.4 + 17i across c and 4.4 + 14i along c."]}, "run_times": {"this_property": ["r²SCAN single point with independent-particle optics (9 atoms, 396 k-points, 140 bands, k·p interpolation between the k-points): 4.7 min on 4 vCPUs (Intel Xeon)."]}}